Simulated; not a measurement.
{"property": "binding energies and charge levels of a defect pair", "host": "zinc-blende GaAs", "formula": "GaAs", "space_group": "F-43m", "defect": "Si on a site of As next to an interstitial H", "symbol": "Si_As–H_i", "method": "The defects' values and the gaps are calculated by DFT, and not measured. The main ones are the hybrid HSE06's, with r²SCAN's beside them where those were obtained. The program is the DFT code, a plane-wave PAW code, at 420 eV, with one mean-value k-point in each supercell. In every functional the cell is held at r²SCAN's lattice, and the host's sites and the distances between them are r²SCAN's. At each charge r²SCAN relaxed many starts in the small cell (sites, bonds made or broken, spins and random moves), and the best of those in the main cell. HSE06 then relaxed the best few at the charges that might be stable, with further starts where a carrier might settle on one atom. In the main cell the lowest states' energies add r²SCAN's change from that k-point to a 2×2×2 mesh. Charged cells have Kumagai and Oba's correction (Phys. Rev. B 89, 195205), by our own code, with the static permittivity. Band edges are the perfect crystal's in the same functional, a hybrid's from a coarse mesh plus r²SCAN's change to a fine one, and they aren't shifted to the measured gap. As a check of the size, r²SCAN's lowest structures were relaxed again in the large cell. There is no spin–orbit coupling, dispersion term or vibrational energy. Each run's spin is collinear and fixed. Open shells with no net spin were tried only on dangling bonds in a covalent crystal, or where some moments had turned over by themselves. Holes on separate anions were mostly tried only with parallel spins, so their net spin is undecided.", "known_error": "Against 60 measured levels of pairs, most of them in Si and none a deep one in an oxide, this method's HSE06 missed by 0.09 eV on average and by at most 0.42, so close levels or spins may be in the wrong order, and 14 of the 60 came out metastable or at or beyond a band's edge. Against 18 measured binding energies HSE06 missed by 0.21 eV on average and by at most 0.74, nearly always binding too strongly. Other functionals' values weren't checked against measurements. Levels in wide-gap oxides and nitrides are probably less sure, since they move with the share of exact exchange. The large cell moved about 95% of r²SCAN's levels and bindings by 0.09 eV or less, though it tends to move a layered host's further. Searching 61 defects again, with three times the random moves, found a lower state in HSE06 for 5 of them, by 0.2 to 0.5 eV, and at 7 of 183 stable charges.", "definitions": "The two parts are nearest neighbours of their kinds of site, and an interstitial lies beside its partner or on an atom beside it. A binding energy is the separate parts' energy less the pair's, so it's positive where they attract. At a fixed charge the parts share it in the cheapest way that their counted states allow, which may leave a hole (h⁺) or an electron (e⁻) to the crystal. At a given Fermi level each has its own stable charge, and electrons come and go at that level. A neutral defect is the lowest of its neutral state and its charged ones with their carriers given to the crystal, at the band's edge or self-trapped. Each charge has the lowest sites, shape and spin that were found for it, so a level may join states on unlike sites. Levels are thermodynamic. Stable charges, structures and unlabelled values are HSE06's. A level at or just beyond an edge is of a localised state, and may lie inside the real gap, above all where HSE06's is too narrow. Another functional's values are for the same charges, from its own valence band, and may lie outside its own gap. They're left out where no such state was obtained in it, or its lowest isn't counted. A state isn't counted if a carrier has over 30% of its weight spread on the far half of the atoms, so shallow, hydrogen-like levels are missing, and such a donor or acceptor shows as charged across the gap. Nor is one in which the host breaks down at an extreme charge, by joining its anions with more holes than the parts bring or by further atoms leaving their sites, though most that have a milder charge's shape do count, as do most pairs with v_O at +2. Such states weren't searched in full. A state's energy is its cell's less the perfect cell's, with its electrons exchanged at the valence band's top and no reservoir for its atoms. Its nearest atoms are in Å from its middle. An atom's moment is the spin in its share of the cell, which can be a neighbour's dangling bond's. A small v is a vacancy.", "notes_with_values_in_HSE06_unless_they_name_another_method": [], "band_gap_eV": {"HSE06": 1.35, "r2SCAN": 0.96}, "binding_energies": {"at_fixed_charge": [{"reaction": "Si_As(-1) + H_i(+1) → Si_As–H_i(0)", "binding_eV": {"HSE06": 0.91, "r2SCAN": 0.89, "r2SCAN_in_the_large_cell": 0.89}}], "by_fermi_level_in_HSE06": [{"fermi_level": "the valence band's top", "reaction": "Si_As(-1) + H_i(+1) → Si_As–H_i(0)", "binding_eV": {"HSE06": 0.91}}, {"fermi_level": "mid-gap", "reaction": "Si_As(-1) + H_i(+1) → Si_As–H_i(0)", "binding_eV": {"HSE06": 0.91}}, {"fermi_level": "the conduction band's bottom", "reaction": "Si_As(-1) + H_i(-1) → Si_As–H_i(0) + 2 e⁻", "binding_eV": {"HSE06": 0.03}}], "between_neutral_defects_in_HSE06": {"binding_eV": {"HSE06": 2.26}, "with_their_carriers_in_the_crystal": ["Si_As(-1)", "H_i(+1)"]}}, "stable_charges_in_HSE06": [0], "charge_transition_levels": [], "parts_alone": {"Si_As": {"stable_charges_in_HSE06": [-1], "charge_transition_levels": []}, "H_i": {"stable_charges_in_HSE06": [1, -1], "charge_transition_levels": [{"transition": "(+1/-1)", "above_valence_band_eV": {"HSE06": 0.91, "r2SCAN": 0.7, "r2SCAN_in_the_large_cell": 0.7}, "below_conduction_band_in_HSE06_eV": 0.44}], "levels_of_metastable_charges_between": [{"transition": "(0/-1)", "above_valence_band_eV": {"HSE06": 0.43, "r2SCAN": 0.3, "r2SCAN_in_the_large_cell": 0.31}, "below_conduction_band_in_HSE06_eV": 0.92}]}}, "states": [{"method": "HSE06, with r²SCAN's change to the finer mesh in its energy", "charge": 2, "stable_for_fermi_levels_eV": null, "net_spin_μB": 0, "structure": "One Si lies 0.92 Å from a 4-fold site of As, with 1 H at 1.56 Å, 3 Ga at 2.41 to 2.75 Å and 1 As at 2.48 Å. One H lies between the sites, with 1 Si at 1.56 Å and 1 Ga at 1.95 Å. Those two atoms are 1.56 Å apart. Of the host's other atoms, these have drawn apart: Ga–As from 2.45 to 3.59 Å.", "energy_eV": {"HSE06": 4207.949}, "of_which_Kumagai_Oba_correction_eV": 0.283}, {"method": "HSE06, with r²SCAN's change to the finer mesh in its energy", "charge": 0, "stable_for_fermi_levels_eV": [0.0, 1.35], "net_spin_μB": 0, "structure": "One H lies between the sites, with 1 Si at 1.53 Å and 1 Ga at 1.70 Å. One Si lies 0.33 Å from a 4-fold site of As, with 1 H at 1.53 Å and 3 Ga at 2.38 Å. Those two atoms are 1.53 Å apart.", "energy_eV": {"HSE06": 4206.839}, "of_which_Kumagai_Oba_correction_eV": 0, "nearest_atoms": ["H -0.43 -0.46 -0.43", "Si 0.43 0.46 0.43", "Ga -1.44 -1.40 -1.43", "Ga 1.67 1.71 -1.17", "Ga -1.17 1.71 1.68", "Ga 1.68 -1.13 1.68", "As 0.26 -2.62 -2.65", "As -2.65 -2.62 0.26", "As -2.65 0.30 -2.65"], "next_state_found": {"method": "HSE06", "higher_by_eV": {"HSE06": 0.52}, "net_spin_μB": 0, "structure": "One H lies between the sites, with 1 As at 1.52 Å. One Si lies on a 4-fold site of As, with 4 Ga at 2.35 to 2.39 Å. Those two atoms are 3.22 Å apart. Of the host's other atoms, these have drawn apart: As–Ga from 2.45 to 3.42 Å."}}, {"method": "HSE06, with r²SCAN's change to the finer mesh in its energy", "charge": -2, "stable_for_fermi_levels_eV": null, "net_spin_μB": 0, "structure": "One H lies between the sites, with 1 Ga at 1.66 Å. One Si lies on a 4-fold site of As, with 4 Ga at 2.37 to 2.38 Å and 1 H at 2.90 Å. Those two atoms are 2.90 Å apart.", "energy_eV": {"HSE06": 4209.798}, "of_which_Kumagai_Oba_correction_eV": 0.376}], "search": {"charges_tried": [-4, -3, -2, -1, 0, 1, 2], "r2SCAN_relaxations_in_the_small_cell": 369, "r2SCAN_relaxations_in_the_main_cell": 26, "HSE06_relaxations": 7}, "host_crystal": {"lattice": "relaxed in r²SCAN", "primitive_cell_Å": ["2.8335 -2.8335 0.0000", "-2.8335 0.0000 -2.8333", "2.8335 2.8335 0.0000"], "atoms_Å": ["Ga 0.0000 0.0000 0.0000", "As 1.4167 -1.4167 -1.4167"], "static_permittivity_in_r2SCAN_xx_yy_zz": [13.6, 13.6, 13.6], "supercells": {"small": {"atoms": 64, "nearest_image_Å": 11.3}, "main": {"atoms": 216, "nearest_image_Å": 17.0, "matrix": [[3, 6, 3], [3, 0, 3], [3, 0, -3]], "k_point": [0.23, -0.23, -0.25]}, "large": {"atoms": 440, "nearest_image_Å": 23.7}}}, "run_times": ["search of many r²SCAN relaxations, four at a time, in the small cell, 11 runs (64 to 65 atoms): 625 to 2,472 s each on 16 vCPUs (AMD EPYC).", "r²SCAN relaxation, in the main cell: 72 s on 32 vCPUs (AMD EPYC).", "r²SCAN relaxation, in the main cell, 26 runs: 7 to 30 s each on one H100.", "HSE06 band edges, in the primitive cell (2 atoms): 15 s on 32 vCPUs (AMD EPYC).", "r²SCAN band edges, in the primitive cell, 2 runs (2 atoms): 6 to 25 s each on 32 vCPUs (AMD EPYC).", "HSE06 relaxation, in the main cell, 8 runs: 16 to 22 s each on one H100.", "r²SCAN single point, in the main cell on 2×2×2 k-points: 273 s on 32 vCPUs (AMD EPYC).", "r²SCAN single point, in the main cell on 2×2×2 k-points, 11 runs: 11 to 20 s each on one H100.", "r²SCAN single point, in the main cell, 4 runs: 5 to 6 s each on one H100.", "r²SCAN relaxation, in the large cell, 3 runs: 14 to 21 s each on one H100."]}